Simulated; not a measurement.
{"formula": "Np(HF2)F4", "space_group": "C2/m", "property": "magnetic ordering temperature, exchange couplings and magnons", "method": {"name": "r²SCAN+rVV10 fit to collinear orders' energies, with a classical Monte Carlo", "program": "The DFT code and UppASD 6.0.2", "known_error": "Our tests had too few crystals with such spins to give its error."}, "notes": ["These values belong to the calculated collinear order, which may well not be the real one, and another order would have others.", "The couplings are from the energies of collinear orders, with the relaxed crystal held. 20 runs were made, in cells of up to 32 atoms. The k-meshes have 24 to 50 points.", "The Curie–Weiss temperature is much rougher than an ordering temperature, and can have the wrong sign where couplings compete.", "With the same couplings, quantum spins S would have mean-field and Curie–Weiss temperatures (S + 1)/S times as large as these classical ones.", "The remaining notes are on the crystal's structure and ground state.", "A partly filled 5f shell has several states in r²SCAN, and a calculation can end in one that is up to 0.1 eV per atom above the lowest, with another gap and another ranking of the magnetic orders.", "The ground state's moments on neptunium are the spins alone, without the orbital moments that spin–orbit coupling brings. The real moments on neptunium, and their order, may be quite different, or they may vanish.", "r²SCAN puts the filled 5f levels of neptunium too high and the empty ones too low, so the real gap may be much wider than r²SCAN's, as it was by 1.5 to 2 eV in our tests of three dioxides.", "r²SCAN+rVV10 can choose the wrong magnetic order, or give one to a crystal that really has none."], "caution": "The crystal's structure or ground state is in some doubt; see the notes after the results.", "structure": {"cell": {"a": 5.121, "b": 8.593, "c": 4.85, "beta": 97.55}, "sites": [["Np", "2a", 0, 0, 0], ["H", "2d", 0, 0.5, 0.5], ["F", "4i", 0.3818, 0, 0.2849], ["F", "8j", 0.1397, 0.1651, 0.7668]], "relaxed_in": "r²SCAN+rVV10", "starting_structure": "a calculated one from the Alexandria database"}, "values": {"curie_temperature_K": null}, "ground_state": {"method": "r²SCAN+rVV10", "program": "dft", "energy_above_hull_meV_per_atom": 44, "magnetic_order": "ferromagnetic", "kind_of_order_is_decided_in_this_method": false}, "notes_on_the_results": {"notes": ["Because of the f moments of Np, none of the figures below is given as a value.", "They are fitted to E = −Σ J e·e over pairs of unit vectors, so a positive J favours parallel spins. There are 7 couplings, out to 7.5 Å, which take in those of longer bonds. Of the couplings, 2 are too small to tell from none, and taken as none. The fit misses the energies by 0.00 meV per spin, where those energies span 0.20 meV per spin. The spins are Np 2.0 μB, by the orders' net moments. Spin–orbit coupling is left out, and the functional describes the f moments of Np badly, so what follows may be far from the truth.", "The chief couplings in meV, each with the first atom's number of such neighbours: Np–Np −0.03 (2 at 4.85 Å), +0.04 (4 at 5.00 Å), −0.01 (2 at 5.12 Å), +0.05 (2 at 6.57 Å), −0.01 (4 at 7.20 Å).", "All of one atom's couplings add up to: Np +0.14 meV.", "Cooled in UppASD, the model ends in a spiral with a period of about 11 Å, 0.06 meV per spin below this order. That gain is 44.8% of the cooled state's energy. In that state the Np–Np pairs at 4.85 Å that are parallel in this order have a mean cosine of −0.65, and the Np–Np pairs at 7.20 Å that are parallel in this order have a mean cosine of −1.00.", "In a classical Monte Carlo (UppASD) the cooled state orders at 0.65 K, against 0.94 K in mean field. That state isn't the collinear order that was calculated. The Curie–Weiss temperature is +0.53 K for these classical spins.", "The remaining notes are on the crystal's structure and ground state.", "The magnetic order is undecided, since the lowest states are too close to rank with confidence."]}, "run_times": {"this_property": ["r²SCAN+rVV10 single point, 6 runs (16 atoms, spin-polarised): from 58 s (42 k-points) to 1.7 min (45 k-points) on 4 vCPUs (Intel Xeon), summing to 7.6 min.", "r²SCAN+rVV10 single point, 14 runs (spin-polarised): from 27 s (16 atoms, 50 k-points) to 78 s (32 atoms, 24 k-points) on 16 vCPUs (Intel Xeon), summing to 13 min.", "UppASD, classical Heisenberg Monte Carlo temperature scan with the model's ground state (1 spin and 7 couplings per cell, supercells of some thousands of spins): 24 s on 16 vCPUs (AMD EPYC).", "Together these used 4.0 vCPU-hours."]}}